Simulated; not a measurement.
{"formula": "Cu4PdS4", "space_group": "I-42m", "property": "orbital make-up of the electronic states", "method": {"name": "r²SCAN, with Löwdin's projections of the states", "program": "our DFT code", "known_error": "In our tests on 61 crystals, our DFT code and VASP agreed within 0.05 eV on a centre and 1 point on a share nine times in ten, but another choice of orbitals often changes a share by 10 to 60% of itself, and typically moves a centre by 0.1 eV, or by 0.3 for an early metal's d and 0.7 for a metal's p."}, "notes": ["Our DFT code projects the states on free atoms' orbitals, made orthogonal by Löwdin's method, and our own script averages over energy, so counts and shares are approximate.", "A shell's centre is the mean energy of the middle 80% of its filled states, over all its element's atoms, and its marks are the means around their 10% and 90% points. Its count includes its share of the bonds, so a formally empty shell has one too.", "Energies are from the Fermi level, and states are counted down to −12 eV, or −17 for S 3p. A shell may have gaps between its marks, so its centre is a mean and needn't be a level. Weight in a distant band can pull a mark far out, and the centre too.", "Densities of states are of both spins, and are converged to about 5%, except beside narrow peaks and in dips. Those at the Fermi level are averaged over about 0.1 eV, so beside a steep edge they take in its tail.", "The rest of the states lies in shells that aren't named, such as most elements' outer s, or in no orbital, as between the atoms. Most metals' empty p shells aren't projected on, so their neighbours' counts and shares take in part of that weight."], "structure": {"cell": {"a": 5.308, "c": 10.763}, "sites": [["Cu", "4c", 0, 0.5, 0], ["Cu", "4e", 0, 0, 0.2436], ["Pd", "2a", 0, 0, 0], ["S", "8i", 0.237, 0.237, 0.3707]], "relaxed_in": "r²SCAN", "starting_structure": "a calculated one from the Alexandria database"}, "values": {"filled_shells": {"Cu 3d": {"electrons_per_atom": 9.6, "centre_eV": -2.73, "lower_mark_eV": -4.5, "upper_mark_eV": -1.3}, "Pd 4d": {"electrons_per_atom": 9.1, "centre_eV": -3.29, "lower_mark_eV": -5.8, "upper_mark_eV": -0.7}, "S 3p": {"electrons_per_atom": 4.8, "centre_eV": -4.06, "lower_mark_eV": -6.2, "upper_mark_eV": -0.7}}, "states_at_the_fermi_level_per_eV_per_atom": 0.65, "mean_states_per_eV_per_atom_in_ranges_from_the_fermi_level": {"−1.5 to 0 eV": 0.81, "−0.3 to 0 eV": 0.68, "0 to 0.3 eV": 0.8, "0 to 1.5 eV": 0.3}, "shares_at_the_fermi_level_percent": {"S 3p": 49, "Cu 3d": 28, "Pd 4d": 17, "the rest": 5}, "states_at_the_fermi_level_per_eV_per_atom_of_its_element": {"Cu 3d": 0.42, "Pd 4d": 1.02, "S 3p": 0.72}}, "ground_state": {"method": "r²SCAN", "program": "our DFT code", "energy_above_hull_meV_per_atom": 110, "magnetic_order": "none"}, "notes_on_the_results": {"notes": ["Within 1.5 eV of the Fermi level the density of states, per eV and atom and averaged over about 0.1 eV, is highest (1.08) at −1.45 eV. Within 1.5 eV of the Fermi level it is lowest (0.000) at the upper end of that range."]}, "run_times": {"this_property": ["Our DFT code, r²SCAN single point with density of states (9 atoms, 8×8×8 k-mesh, 14×14×14 k-mesh for the density of states): 49 s on 16 vCPUs (Intel Xeon)."]}}